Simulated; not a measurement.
{"formula": "Sr2VS4", "space_group": "P2_1/m", "property": "relaxed structure and formation energy", "method": {"name": "r²SCAN+rVV10", "program": "dft", "known_error": "On compounds with a large volume per atom in our tests, it missed measured formation enthalpies by 0.06 eV per atom and volumes by 1.7% on average. Its competing phases and elements may have used one too. Put on one zero, their energies agreed within 0.13 meV per atom in nine of ten, but about one magnetic run in fifty ended in another state."}, "notes": ["A learned potential took the relaxation's first steps, and DFT finished it. No distortion of lower symmetry was looked for, except any that an order of spins or orbitals brings, so the crystal may be unstable against one.", "The hull is built from a list of measured and predicted phases of these elements, in the same method. Most of those were relaxed by a learned potential and then loosely by DFT, which in a few left the potential's cell as it was.", "In our tests the cohesive energies of 22 transition metals missed by 0.4 eV per atom on average, and a compound carries its elements' errors in proportion.", "A label such as Sr1 counts that element's sites, in the structure's order.", "Our list of phases has no other structure of this formula, so none was compared.", "Its gap is called direct or indirect in the zone of the magnetic cell, which is twice as large as the crystal's primitive cell and folds its bands.", "Without a U, the gap in r²SCAN+rVV10 of a compound with moments on an open d shell can be several times too narrow.", "r²SCAN+rVV10 can choose the wrong magnetic order, or give one to a crystal that really has none."], "caution": "Some of these results are doubtful; see the notes after them.", "values": {"formation_energy_eV_per_atom": -1.827, "energy_above_hull_meV_per_atom": 51, "cohesive_energy_eV_per_atom": 4.85, "band_gap_eV": 0.35, "gap_is_direct": false, "least_direct_gap_eV": 0.42, "density_g_per_cm3": 3.41, "volume_Å3_per_atom": 24.64, "magnetic_order": "antiferromagnetic", "kind_of_order_is_decided_in_this_method": true, "net_moment_μB_per_formula_unit": 0.0, "dimensions_of_bonding": 3, "is_polar": false, "nearest_neighbours_Å": {"V–S": 2.19, "Sr–S": 2.99}, "neighbours": {"Sr1": "8 S (6 at 3.00 to 3.09 and 2 at 3.49 Å) and 2 V at 3.51 and 3.57 Å [1 more S at 3.90 Å]", "Sr2": "8 S at 2.99 to 3.44 Å", "V": "4 S (1 at 2.19 and 3 at 2.20 Å) [VS₄ tetrahedron, angles 97 to 118°]", "S1": "1 V at 2.20 Å and 4 Sr (1 at 2.99, 1 at 3.00 and 2 at 3.44 Å)", "S2": "1 V at 2.19 Å and 4 Sr (1 at 3.07, 1 at 3.08 and 2 at 3.49 Å)", "S3": "1 V at 2.20 Å and 4 Sr at 3.00 to 3.10 Å"}, "lowest_mixture_of_other_formulas": [{"formula": "SrS", "space_group": "Fm-3m", "share_of_atoms": 0.571, "formation_energy_eV_per_atom": -2.489, "structure_is_from": "the Materials Project"}, {"formula": "V5S8", "space_group": "C2/m", "share_of_atoms": 0.309, "formation_energy_eV_per_atom": -1.218, "structure_is_from": "the Materials Project"}, {"formula": "VS4", "space_group": "C2/c", "share_of_atoms": 0.119, "formation_energy_eV_per_atom": -0.661, "structure_is_from": "the Materials Project"}], "energy_above_that_mixture_meV_per_atom": 51}, "structure": {"cell": {"a": 6.691, "b": 6.59, "c": 8.238, "beta": 108.25}, "sites": [["Sr", "2e", 0.2157, 0.25, 0.0496], ["Sr", "2e", 0.2687, 0.25, 0.5687], ["V", "2e", 0.7677, 0.25, 0.1981], ["S", "2e", 0.5789, 0.25, 0.3739], ["S", "2e", 0.6027, 0.25, 0.923], ["S", "4f", 0.0037, 0.0013, 0.7387]], "relaxed_in": "r²SCAN+rVV10", "before_relaxation": {"source": "a calculated one from the Alexandria database", "space_group": "P2_1/m", "cell": {"a": 6.763, "b": 6.612, "c": 8.332, "beta": 108.15}, "sites": [["Sr", "2e", 0.2183, 0.25, 0.0494], ["Sr", "2e", 0.2724, 0.25, 0.5697], ["V", "2e", 0.7703, 0.25, 0.1996], ["S", "2e", 0.5755, 0.25, 0.3701], ["S", "2e", 0.6019, 0.25, 0.9268], ["S", "4f", 0.0049, 0.0027, 0.7387]]}}, "notes_on_the_results": {"notes": ["Through its 8 S, Sr1 shares faces with 2 Sr, edges with 6 Sr and 4 V, and corners with 6 Sr. Through its 8 S, Sr2 shares faces with 2 Sr, edges with 6 Sr and 3 V, and corners with 6 Sr and 2 V. Through its 4 S, V shares edges with 7 Sr, and corners with 2 Sr.", "The formation energy is relative to fcc Sr (ferromagnetic in r²SCAN+rVV10, unlike the real metal; the moments lower that metal by about 8 meV per Sr atom), bcc V and orthorhombic S₈.", "In its magnetic order, a distortion strains the crystal by up to 0.5% and shifts atoms by up to 0.04 Å, which is averaged out in the structure that is given."]}, "run_times": {"relaxation_and_ground_state": ["The learned potential PET-OMat, first guess at the structure, which DFT may not use (14 atoms): 9 s on 4 vCPUs (Intel Xeon).", "r²SCAN+rVV10 single point, 2 runs (14 atoms): 14 s (60 k-points, light settings) and 20 s (24 k-points, spin-polarised) on 4 vCPUs (AMD EPYC).", "r²SCAN+rVV10 single point, 20 runs (spin-polarised): from 8 s (14 atoms, 60 k-points, light settings) to 97 s (56 atoms, 24 k-points, light settings) on 16 vCPUs (AMD EPYC), summing to 6.7 min.", "r²SCAN+rVV10 relaxation, 2 runs (spin-polarised): 21 s (14 atoms, 60 k-points, 5 steps) and 70 s (28 atoms, 36 k-points, 7 steps) on 16 vCPUs (AMD EPYC).", "r²SCAN+rVV10 single point with band energies, 3 runs (28 atoms, 63 k-points, spin-polarised): from 39 s (bands at 15 k-points) to 1.8 min (bands at 115 k-points) on 16 vCPUs (AMD EPYC), summing to 3.6 min.", "Together these used 3.2 vCPU-hours."]}}